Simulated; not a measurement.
{"formula": "Sc2HfNi3", "space_group": "Cmmm", "property": "plasma frequency and Fermi velocity", "method": {"name": "r²SCAN", "program": "The DFT code and BoltzTraP2 26.3.1", "known_error": "In our tests on 28 metals, its plasma frequencies missed the measured ones by 13% in the median and were mostly too high, most of all in the magnets Fe and FeSn, at 1.7 and 2.6 times the measured."}, "notes": ["BoltzTraP2 interpolated the bands from 908 irreducible k-points. The sums over the Fermi surface are at 300 K, without spin–orbit coupling. The plasma frequency is Drude's, unscreened. All electrons are taken to have one mean free path λ, which isn't calculated. Correlations that make electrons heavier are left out."], "structure": {"cell": {"a": 4.436, "b": 13.58, "c": 3.14}, "sites": [["Sc", "4i", 0, 0.3305, 0], ["Hf", "2a", 0, 0, 0], ["Ni", "2c", 0.5, 0, 0.5], ["Ni", "4j", 0, 0.1545, 0.5]], "relaxed_in": "r²SCAN", "starting_structure": "a calculated one from the Alexandria database"}, "values": {"plasma_frequency_eV": 5.23, "rms_fermi_velocity_1e5_m_per_s": 4.78, "resistivity_times_mean_free_path_1e-16_ohm_m2": 9.04, "lowest_plasma_frequency_eV": 4.66, "highest_plasma_frequency_eV": 5.55, "resistivity_times_mean_free_path_along_best_axis_1e-16_ohm_m2": 8.26, "resistivity_times_mean_free_path_along_worst_axis_1e-16_ohm_m2": 10.9}, "ground_state": {"method": "r²SCAN", "program": "dft", "energy_above_hull_meV_per_atom": 21, "magnetic_order": "none"}, "notes_on_the_results": {"notes": ["The plasma frequency is 5.55 eV along c, 5.43 along a and 4.66 along b, with a root mean square of 5.23. On their own k-mesh, these sums have 0.72 states per eV and atom at the Fermi level.", "The resistivity times λ is 8.26 × 10⁻¹⁶ Ω m² along a, 8.41 along c and 10.9 along b, with a harmonic mean of 9.04."]}, "run_times": {"this_property": ["r²SCAN single point with band energies, 3 runs (6 atoms, 432 k-points): from 13 s (bands at 149 k-points) to 30 s (bands at 320 k-points) on 4 vCPUs (AMD EPYC), summing to 71 s.", "r²SCAN single point with band energies, 2 runs (6 atoms, 432 k-points): 8 s (bands at 351 k-points) and 13 s (bands at 908 k-points) on 16 vCPUs (AMD EPYC).", "BoltzTraP2, band interpolation and Boltzmann transport, 3 runs (6 atoms, 6 bands): from 6 s (149 irreducible k-points) to 7 s (908 irreducible k-points) on 4 vCPUs (Intel Xeon), summing to 20 s.", "Together these used 12 vCPU-minutes."]}}